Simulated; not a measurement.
{"formula": "V4Ga2N", "space_group": "I4_1/amd", "property": "orbital make-up of the electronic states", "method": {"name": "r²SCAN, with Löwdin's projections of the states", "program": "our DFT code", "known_error": "In our tests on 61 crystals, our DFT code and VASP agreed within 0.05 eV on a centre and 1 point on a share nine times in ten, but another choice of orbitals often changes a share by 10 to 60% of itself, and typically moves a centre by 0.1 eV, or by 0.3 for an early metal's d and 0.7 for a metal's p."}, "notes": ["Our DFT code projects the states on free atoms' orbitals, made orthogonal by Löwdin's method, and our own script averages over energy, so counts and shares are approximate.", "A shell's centre is the mean energy of the middle 80% of its filled states, over all its element's atoms, and its marks are the means around their 10% and 90% points. Its count includes its share of the bonds, so a formally empty shell has one too.", "What a shell has below the lowest energy that is counted, as in the 2s bands of N, O and F, is left out, so its count can be short.", "Energies are from the Fermi level, and states are counted down to −12 eV, or −17 for Ga 4s. A shell may have gaps between its marks, so its centre is a mean and needn't be a level. Weight in a distant band can pull a mark far out, and the centre too.", "Densities of states are of both spins, and are converged to about 5%, except beside narrow peaks and in dips. Those at the Fermi level are averaged over about 0.1 eV, so beside a steep edge they take in its tail.", "The rest of the states lies in shells that aren't named, such as most elements' outer s, or in no orbital, as between the atoms. Most metals' empty p shells aren't projected on, so their neighbours' counts and shares take in part of that weight.", "The remaining notes are on the crystal's structure and ground state.", "r²SCAN can give a metal moments that are too large, or that the real one lacks, and can choose the wrong order."], "caution": "The crystal's structure or ground state is in some doubt; see the notes after the results.", "values": {"filled_shells": {"V 3d": {"electrons_per_atom": 3.9, "centre_eV": -1.98, "lower_mark_eV": -5.6, "upper_mark_eV": -0.4}, "Ga 4s": {"electrons_per_atom": 1.1, "centre_eV": -7.46, "lower_mark_eV": -9.5, "upper_mark_eV": -4.5}, "Ga 4p": {"electrons_per_atom": 2.5, "centre_eV": -3.4, "lower_mark_eV": -7.1, "upper_mark_eV": -1.3}, "N 2p": {"electrons_per_atom": 4.1, "centre_eV": -6.15, "lower_mark_eV": -7.4, "upper_mark_eV": -4.3}}, "states_at_the_fermi_level_per_eV_per_atom": 0.45, "mean_states_per_eV_per_atom_in_ranges_from_the_fermi_level": {"−1.5 to 0 eV": 0.79, "−0.3 to 0 eV": 0.54, "0 to 0.3 eV": 0.65, "0 to 1.5 eV": 0.88}, "shares_at_the_fermi_level_percent": {"V 3d": 85, "Ga 4p": 7, "N 2p": 2, "Ga 4s": 1, "the rest": 5}, "states_at_the_fermi_level_per_eV_per_atom_of_its_element": {"V 3d": 0.67, "Ga 4s": 0.018, "Ga 4p": 0.11, "N 2p": 0.058}}, "structure": {"origin_choice": 2, "cell": {"a": 3.973, "c": 22.516}, "sites": [["V", "8e", 0, 0.25, 0.1207], ["V", "8e", 0, 0.25, 0.7869], ["Ga", "8e", 0, 0.25, 0.2931], ["N", "4a", 0, 0.75, 0.125]], "relaxed_in": "r²SCAN", "starting_structure": "a calculated one, made by putting other elements into a structure from the Materials Project or the Crystallography Open Database and relaxing it with the learned potential PET-OMat"}, "ground_state": {"method": "r²SCAN", "program": "our DFT code", "energy_above_hull_meV_per_atom": 66, "magnetic_order": "ferrimagnetic"}, "notes_on_the_results": {"notes": ["Within 1.5 eV of the Fermi level the density of states, per eV and atom and averaged over about 0.1 eV, is highest (1.21) at the upper end of that range. Within 1.5 eV of the Fermi level it is lowest (0.45) at the Fermi level.", "The remaining notes are on the crystal's structure and ground state.", "In its magnetic order, a distortion shifts atoms by up to 0.05 Å, which is averaged out in the structure that is given."]}, "run_times": {"this_property": ["Our DFT code, r²SCAN single point with density of states (14 atoms, 9×9×9 k-mesh, 17×17×17 k-mesh for the density of states, spin-polarised): 4.1 min on 16 vCPUs (AMD EPYC)."]}}